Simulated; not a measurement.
{"formula": "Tl2Ag2NpS4", "space_group": "C2/m", "property": "Mössbauer parameters", "of": {"nucleus": "237Np"}, "method": {"name": "r²SCAN", "program": "dft", "known_error": "In our tests its isomer shifts missed 6 measured ones by 6 mm/s on average, of a range of 92."}, "notes": ["The parameters are for atoms at rest. They are calculated with harder PAW data than usual. Velocities are for the γ ray of 59.54 keV. The coupling is eQVzz, for the ground level's tabulated quadrupole moment Q of +3886 mb (Stone, IAEA, INDC(NDS)-0833, 2021).", "The isomer shift is against NpAl₂, from the density at the nucleus by a straight line that is fitted to the measured shifts of 6 sites. So few sites, of which only one is in a metal, make the known error itself unsure. The one of Np(VI) was missed by 16 mm/s when it was left out of the fit. We haven't compared this nucleus's calculated couplings with measured ones.", "Spin–orbit coupling is left out, which can move the gradients at and beside Tl and Np. In our tests it moved some heavy elements' by next to nothing, and Bi's in Bi₂Se₃ by over half.", "The gradients are those of the magnetic state, whose order, uneven filling of the orbitals or slight distortion can give a site a gradient or an asymmetry that the structure's symmetry forbids.", "The remaining notes are on the crystal's structure and ground state.", "A partly filled 5f shell has several states in r²SCAN, and a calculation can end in one that is up to 0.1 eV per atom above the lowest, with another gap and another ranking of the magnetic orders.", "The ground state's moments on neptunium are the spins alone, without the orbital moments that spin–orbit coupling brings. The real moments on neptunium, and their order, may be quite different, or they may vanish.", "r²SCAN puts the filled 5f levels of neptunium too high and the empty ones too low, so the real gap may be much wider than r²SCAN's.", "With spin–orbit coupling a gap in r²SCAN is usually too narrow, so it needn't be nearer the real one than the gap without.", "r²SCAN can choose the wrong magnetic order, or give one to a crystal that really has none."], "structure": {"cell": {"a": 15.039, "b": 4.112, "c": 7.675, "beta": 111.72}, "sites": [["Tl", "4i", 0.1391, 0, 0.5671], ["Ag", "4i", 0.3207, 0, 0.0262], ["Np", "2a", 0, 0, 0], ["S", "4i", 0.1931, 0, 0.1921], ["S", "4i", 0.4941, 0, 0.2337]], "relaxed_in": "r²SCAN", "starting_structure": "a calculated one from the Alexandria database"}, "values": {"sites": {"Np": {"isomer_shift_mm_per_s": 1, "quadrupole_coupling_mm_per_s": null}}}, "ground_state": {"method": "r²SCAN", "program": "dft", "energy_above_hull_meV_per_atom": 3, "magnetic_order": "ferromagnetic"}, "notes_on_the_results": {"notes": ["At Np the calculation gives a quadrupole coupling eQVzz of +28.66 mm/s, from Vzz = +14.6 at 65° to its shortest bond (to S) and η = 0.62, with Vzz in 10²¹ V/m².", "No quadrupole coupling is given as a value, since the f shell may be partly filled, and this calculation can't be relied on for which of its orbitals are filled.", "No hyperfine field is given, since at Np it usually comes mostly from the 5f electrons' orbital moment, which needs spin–orbit coupling."]}, "run_times": {"this_property": ["r²SCAN single point with electric field gradients (9 atoms, 288 k-points, spin-polarised, 800 eV cutoff): 2.4 min on 16 vCPUs (Intel Xeon)."]}}